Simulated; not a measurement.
{"formula": "CoInGaO4", "space_group": "Imma", "property": "band gap", "method": {"name": "HSE06, without phonons or spin–orbit coupling", "program": "dft", "known_error": "In our tests on 44 magnetic insulators of 3d metals, HSE06 missed the measured gap, mostly an edge of absorption, by 0.7 eV on average, and was usually too wide."}, "notes": ["Whether the gap is direct is judged in the zone of the magnetic cell, which is twice as large as the crystal's primitive cell and folds its bands.", "HSE06 with spin–orbit coupling isn't set up here for magnets.", "Spin–orbit coupling, which is left out, may change this gap.", "The remaining notes are on the crystal's structure and ground state.", "r²SCAN+U can choose the wrong magnetic order, or give one to a crystal that really has none."], "values": {"band_gap_eV": 2.44, "gap_type": "direct", "least_direct_gap_eV": 2.44, "band_gap_with_spin_orbit_eV": null, "sizes_of_the_largest_moments_within_atomic_spheres_μB": {"Co": 2.64}}, "structure": {"cell": {"a": 5.998, "b": 6.188, "c": 8.599}, "sites": [["Co", "4c", 0.25, 0.25, 0.25], ["In", "4a", 0, 0, 0], ["Ga", "4e", 0, 0.25, 0.6299], ["O", "8h", 0, 0.0053, 0.2506], ["O", "8i", 0.2498, 0.25, 0.0022]], "relaxed_in": "r²SCAN+U (U = 2.3 eV on Co)", "starting_structure": "a calculated one from the Alexandria database"}, "ground_state": {"method": "r²SCAN+U", "program": "dft", "energy_above_hull_meV_per_atom": 42, "band_gap_eV": 1.61, "magnetic_order": "antiferromagnetic"}, "run_times": {"this_property": ["HSE06 single point with band energies (28 atoms, 24 k-points, bands at 4 k-points, spin-polarised): 1.7 min on 16 vCPUs (AMD EPYC)."]}}